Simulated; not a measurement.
{"formula": "Pt2SnS6", "space_group": "C2/m", "property": "band gap under pressure", "method": {"name": "r²SCAN+rVV10, from cells of slightly less and more volume with the shape and atoms relaxed, at 0 K", "program": "our DFT code", "known_error": "In our tests of r²SCAN on nine mostly stiff crystals without moments, the gap's dE/d ln V was on average 1.0 eV from the measured one and its dE/dP 7 meV per GPa, though a soft crystal's error per GPa can be many times that."}, "notes": ["Its molecules, chains or layers are only weakly bound to one another, so the modulus, and any slope per GPa, is rough.", "The slopes leave out spin–orbit coupling, which can change them.", "The remaining notes are on the crystal's structure and ground state.", "The gap in r²SCAN+rVV10 is typically 20 to 30% too narrow, by our tests."], "structure": {"cell": {"a": 11.417, "b": 3.579, "c": 9.937, "beta": 113.78}, "sites": [["Pt", "4i", 0.3312, 0, 0.6641], ["Sn", "2a", 0, 0, 0], ["S", "4i", 0.0165, 0, 0.2647], ["S", "4i", 0.3206, 0, 0.42], ["S", "4i", 0.3257, 0, 0.9016]], "relaxed_in": "r²SCAN+rVV10", "starting_structure": "a calculated one from the Alexandria database"}, "values": {"gap_slope_with_pressure_meV_per_GPa": null, "gap_slope_with_log_volume_eV": null, "least_direct_gap_slope_with_log_volume_eV": 2.53, "hydrostatic_bulk_modulus_GPa": 31.9}, "ground_state": {"method": "r²SCAN+rVV10", "program": "our DFT code", "energy_above_hull_meV_per_atom": 0, "band_gap_eV": 1.4, "band_gap_with_spin_orbit_eV": 1.42, "magnetic_order": "none"}, "repeats": [{"of": "a calculation under pressure", "report": ["Where the record gives no value, any figure that this repeat has for it isn't a value either.", "This is VASP's calculation of the response to pressure, in r²SCAN+rVV10, after the crystal was relaxed again.", "Under pressure: with 2% less and more volume (steps of 0.02 in ln V), and the shape and atoms relaxed, the pressure changes by +0.73 and −0.57 GPa, which is a bulk modulus of 32.5 GPa.", "The r²SCAN+rVV10 gap changes by −114 meV when squeezed and by +87 meV when stretched. Those make no single slope, as the top of the valence bands moves to another k-point when squeezed. The squeezed side alone gives a dE/d ln V of 5.72 eV and the stretched side 4.34, and neither counts as a result.", "The least direct gap changes by −48 meV when squeezed and by +49 meV when stretched, so its dE/d ln V is 2.41 eV and its dE/dP is −74.0 meV per GPa.", "To allow for noise, this repeat takes a kink 1.5 times as large as a first run would. It may leave a strained cell's shape less fully relaxed, and doesn't refine its search for the band edges."], "run_times": {"this_calculation": ["The learned potential PET-OMat, finite-difference Hessian to precondition DFT's relaxation, 4 runs (9 atoms): 10 to 12 s each on 4 vCPUs, summing to 45 s."]}}], "notes_on_the_results": {"notes": ["With 2% less and more volume (steps of 0.02 in ln V), and the shape and atoms relaxed, the pressure changes by +0.72 and −0.56 GPa, which is a bulk modulus of 31.9 GPa. Each 1% of volume changes a by 0.80%, b by 0.08% and c by 0.34%, and the angles too.", "The r²SCAN+rVV10 gap changes by −113 meV when squeezed and by +77 meV when stretched. Those make no single slope, as the top of the valence bands moves to another k-point when squeezed. The squeezed side alone gives a dE/d ln V of 5.64 eV and the stretched side 3.85, and neither counts as a result.", "The least direct gap changes by −52 meV when squeezed and by +49 meV when stretched, so its dE/d ln V is 2.53 eV and its dE/dP is −79.2 meV per GPa."]}, "run_times": {"this_property": ["Our DFT code, r²SCAN+rVV10 relaxation in a fixed cell, 9 runs (9 atoms, 240 k-points): from 9 s (1 step) to 20 s (4 steps) on 16 vCPUs (AMD EPYC), summing to 2.0 min.", "Our DFT code, r²SCAN+rVV10 single point with band energies, 3 runs (9 atoms, 54 k-points): from 13 s (bands at 67 k-points) to 14 s (bands at 68 k-points) on 4 vCPUs (AMD EPYC), summing to 41 s.", "Together these used 35 vCPU-minutes."]}}